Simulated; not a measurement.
{"formula": "In2CrSnBr6", "space_group": "P-1", "property": "effective masses", "method": {"name": "r²SCAN+U+rVV10 without spin–orbit coupling or phonons, as the bare bands' conductivity masses, averaged over each edge's carriers at 300 K", "program": "The DFT code and BoltzTraP2 26.3.1"}, "notes": ["A carrier's mass is the harmonic mean over directions.", "The distance to the next band is the least at one k-point, among the states within 0.1 eV of the edge.", "A density-of-states mass is that of one band with both spins which would hold as many carriers.", "The moments are held in their order, which a real crystal may have lost at 300 K. Another order, even of nearly the same energy, can halve or double a heavy mass.", "These masses can depend strongly on the U, and with the same U two codes differed by a quarter in one of our tests. Real carriers in such a crystal may hop as small polarons, which are left out.", "Coordinates of k are in the reciprocal axes of the conventional cell.", "The remaining notes are on the crystal's structure and ground state.", "In our tests on five chlorides and bromides, the gap in r²SCAN with a U was up to 1.5 eV too narrow.", "r²SCAN+U+rVV10 can choose the wrong magnetic order, or give one to a crystal that really has none.", "With a U, an order of the d orbitals can distort a crystal far more than it really does."], "caution": "Some of these results are doubtful; see the notes after them.", "structure": {"cell": {"a": 7.195, "b": 7.678, "c": 12.608, "alpha": 98.82, "beta": 95.38, "gamma": 113.06}, "sites": [["In", "2i", 0.0959, 0.281, 0.4109], ["In", "2i", 0.3729, 0.7806, 0.1419], ["Cr", "1a", 0, 0, 0], ["Cr", "1f", 0.5, 0, 0.5], ["Sn", "2i", 0.332, 0.523, 0.7834], ["Br", "2i", 0.0666, 0.6544, 0.3226], ["Br", "2i", 0.2132, 0.0937, 0.1852], ["Br", "2i", 0.2127, 0.3356, 0.9674], ["Br", "2i", 0.2573, 0.8229, 0.8875], ["Br", "2i", 0.2971, 0.1238, 0.6165], ["Br", "2i", 0.3939, 0.6964, 0.5789]], "relaxed_in": "r²SCAN+U+rVV10 (U = 1 eV on Cr)", "starting_structure": "a calculated one from the Alexandria database"}, "values": {"electron_mass_mₑ": 1.2, "electron_masses_by_direction_mₑ": {"at 21° from [11−1]": 0.47, "at 19° from [011]": 3.5, "at 9° from a": 6.7}, "electron_density_of_states_mass_mₑ": 1.9, "effective_density_of_conduction_states_at_300_K_per_cm3": 6.4e+19, "conduction_bottom_at": "near k = (−0.25, 0.28, 0.32)", "distance_to_the_next_conduction_band_of_its_spin_eV": 0.25, "distance_to_the_conduction_bottom_of_the_other_spin_eV": 1.0, "hole_mass_mₑ": 5.9, "hole_masses_by_direction_mₑ": {"at 14° from [1−1−1]": 3.2, "at 25° from [11−1]": 6.7, "at 27° from the normal to the bc plane": 23}, "hole_density_of_states_mass_mₑ": 4.2, "effective_density_of_valence_states_at_300_K_per_cm3": 2.2e+20, "valence_top_at": "near k = (0.17, 0.43, −0.17)", "distance_to_the_next_valence_band_of_its_spin_eV": 0.05, "distance_to_the_valence_top_of_the_other_spin_eV": 0.32}, "ground_state": {"method": "r²SCAN+U+rVV10", "program": "dft", "energy_above_hull_meV_per_atom": 52, "magnetic_order": "ferromagnetic", "kind_of_order_is_decided_in_this_method": false}, "notes_on_the_results": {"notes": ["The gap of these bands, 1.43 eV, is well under HSE06's, 2.49, but HSE06 can overstate the gaps of such compounds, so either may be the nearer.", "The remaining notes are on the crystal's structure and ground state.", "The crystal's relaxation began in space group R-3 with 10 atoms in the primitive cell, and didn't keep that symmetry.", "The magnetic order is undecided, since the runs disagree on how the lowest states rank."], "on_the_method": {"known_error": "We have no test on magnets or on bands as narrow as its holes', whose masses depend strongly on the functional and the U, and whose real carriers often hop as small polarons."}}, "run_times": {"this_property": ["r²SCAN+U+rVV10 single point with band energies, 7 runs (20 atoms, 80 k-points, spin-polarised): from 85 s (bands at 289 k-points) to 2.5 min (bands at 320 k-points) on 16 vCPUs (Intel Xeon), summing to 14 min.", "BoltzTraP2, band interpolation and Boltzmann transport (20 atoms, 8 bands, 605 irreducible k-points): 25 s on 4 vCPUs (Intel Xeon).", "Together these used 3.7 vCPU-hours."]}}